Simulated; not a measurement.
{"formula": "C14H18Cl2N2Pd", "space_group": "P-1", "property": "spin–orbit splittings at the band edges", "method": {"name": "r²SCAN with spin–orbit coupling", "program": "dft", "known_error": "In our tests on 11 semiconductors with no atom heavier than tellurium, r²SCAN's split-off energies were typically 5% under the measured ones (in Carrier and Wei, arXiv:cond-mat/0403409), while its gaps are usually too narrow, and its spin splittings have had only one test against measurement (Sakano et al., arXiv:1205.3005)."}, "notes": ["The bands, and so the gap, were made self-consistent with spin–orbit coupling, with no atom moved.", "The crystal has an inversion, which with time reversal keeps every level twofold, so no band's spins are split.", "Coordinates of k are in the reciprocal axes of the conventional cell.", "The remaining notes are on the crystal's structure and ground state.", "In a crystal of molecules, the gap in r²SCAN+rVV10 was typically 35 to 45% narrower than by G₀W₀ in our tests."], "values": {"r²SCAN_gap_without_the_coupling_eV": 2.69, "r²SCAN_gap_with_the_coupling_eV": 2.64, "valence_top_at": "zone-boundary point k = (0.5, 0.5, −0.5)", "conduction_bottom_at": "zone-boundary point k = (0.5, 0, 0)", "valence_spin_splitting_meV": 0, "valence_spin_splitting_coefficient_α_eV_Å": 0, "conduction_spin_splitting_meV": 0, "conduction_spin_splitting_coefficient_α_eV_Å": 0}, "structure": {"cell": {"a": 7.731, "b": 7.497, "c": 7.791, "alpha": 115.05, "beta": 113.49, "gamma": 94.83}, "sites": [["N", "2i", 0.2747, 0.1101, 0.2592], ["H", "2i", 0.0415, 0.235, 0.4568], ["H", "2i", 0.0711, 0.3825, 0.3383], ["H", "2i", 0.2049, 0.4918, 0.6232], ["H", "2i", 0.1951, 0.6509, 0.2653], ["H", "2i", 0.2519, 0.7127, 0.9971], ["H", "2i", 0.2778, 0.9584, 0.6173], ["H", "2i", 0.2926, 0.8698, 0.8924], ["H", "2i", 0.4643, 0.5076, 0.2256], ["H", "2i", 0.4908, 0.7923, 0.0273], ["Pd", "1a", 0, 0, 0], ["C", "2i", 0.1487, 0.3507, 0.4687], ["C", "2i", 0.3143, 0.2716, 0.45], ["C", "2i", 0.3447, 0.7182, 0.3994], ["C", "2i", 0.3608, 0.8396, 0.0258], ["C", "2i", 0.3894, 0.8877, 0.5945], ["C", "2i", 0.4177, 0.0271, 0.2358], ["C", "2i", 0.4949, 0.6396, 0.3766], ["Cl", "2i", 0.1111, 0.2012, 0.8825]], "relaxed_in": "r²SCAN+rVV10", "starting_structure": "a measured one from the Crystallography Open Database"}, "ground_state": {"method": "r²SCAN+rVV10", "program": "dft", "energy_above_hull_meV_per_atom": 148, "magnetic_order": "none"}, "notes_on_the_results": {"notes": ["Without the coupling, neither edge is a threefold level that lies clear of the other bands, so no split-off energy is given.", "The remaining notes are on the crystal's structure and ground state.", "Its volume ends 9% smaller and its cell's b ends 7% shorter than in the measured structure from which it began. The calculation leaves out thermal and zero-point expansion."]}, "run_times": {"this_property": ["r²SCAN single point, 2 runs (37 atoms): 7 s (3×3×3 k-mesh) and 12 s (120 k-points) on 16 vCPUs (AMD EPYC).", "r²SCAN single point with band energies, 2 runs (37 atoms, 3×3×3 k-mesh): 7 s (bands at 21 k-points) and 10 s (bands at 126 k-points) on 16 vCPUs (AMD EPYC).", "r²SCAN+SOC single point with band energies (37 atoms, 3×3×3 k-mesh, with a search for the band edges over many further k-points): 11 s on 16 vCPUs (AMD EPYC).", "Together these used 13 vCPU-minutes."]}}